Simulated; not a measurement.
{"formula": "BaLa3Se4", "space_group": "Cmmm", "property": "electric field gradients and quadrupole couplings", "method": {"name": "r²SCAN+rVV10", "program": "dft", "known_error": "In our tests on 74 crystals, 83 quadrupole couplings of various elements lay typically 10% from the measured ones, and within 25% four times in five, though small ones can be far off."}, "notes": ["The gradients are for atoms at rest. Vzz is the tensor's principal value of largest size. A coupling is the size of eQVzz/h, for the isotope's tabulated quadrupole moment Q (Stone, IAEA, INDC(NDS)-0833, 2021). A site's number counts its element's sites in the structure's order."], "caution": "Some of these results are doubtful; see the notes after them.", "values": {"sites": {"Ba": {"Vzz_1e21_V_per_m2": 1.77, "asymmetry": 0.46, "isotope": "137Ba", "quadrupole_coupling_size_MHz": 10.1, "highest_NQR_line_MHz": 5.22}, "La1": {"Vzz_1e21_V_per_m2": -1.03, "asymmetry": 0.82, "Vzz_axis": "along c", "isotope": "139La", "quadrupole_coupling_size_MHz": 5.13, "highest_NQR_line_MHz": 1.02}, "La2": {"Vzz_1e21_V_per_m2": 1.38, "asymmetry": 0.82, "Vzz_axis": "at 40° to its shortest bond (to Se)", "isotope": "139La", "quadrupole_coupling_size_MHz": 6.88, "highest_NQR_line_MHz": 1.37}, "Se1": {"Vzz_1e21_V_per_m2": 3.18, "asymmetry": 0.11}, "Se2": {"Vzz_1e21_V_per_m2": -3.07, "asymmetry": 0.07}}}, "structure": {"cell": {"a": 8.79, "b": 12.385, "c": 4.361}, "sites": [["Ba", "2a", 0, 0, 0], ["La", "2b", 0.5, 0, 0], ["La", "4f", 0.25, 0.25, 0.5], ["Se", "4h", 0.263, 0, 0.5], ["Se", "4i", 0, 0.2558, 0]], "relaxed_in": "r²SCAN+rVV10", "starting_structure": "a guess, made by putting other elements into a known structure and scaling its cell"}, "ground_state": {"method": "r²SCAN+rVV10", "program": "dft", "energy_above_hull_meV_per_atom": 38, "magnetic_order": "none"}, "notes_on_the_results": {"notes": ["At Ba, Se1 and Se2, a coarser mesh of k-points may change the gradient by up to a quarter, or by 0.04 × 10²¹ V/m² where it is small.", "Where the asymmetry is near 1, Vzz's sign and axis say little.", "The remaining notes are on the crystal's structure and ground state.", "Another structure of this formula, one from Alexandria in space group P6_3/mmc, lies 13 meV per atom below the crystal."]}, "run_times": {"this_property": ["r²SCAN+rVV10 single point with electric field gradients, 2 runs (8 atoms): 15 s (864 k-points) and 30 s (1,920 k-points) on 16 vCPUs (AMD EPYC)."]}}